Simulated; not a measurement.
{"title": "On LaF₃(0001), one La atom takes 1 THF", "sort": "ligand addition", "process": "A model of a step in thermal atomic layer etching. Materials and reagents are varied systematically, so this pair needn't be a known or workable etch.", "surface": "LaF₃(0001). The reacting atom is one of the top La atoms, chosen for its low coordination. It starts with 9 F as neighbours, of which no F is terminal.", "notation": "Each energy is that of its equation's right side less the left, so it's negative where energy is released. What isn't in square brackets is a gas. THF is tetrahydrofuran.", "series": [{"series": "On fluorides and fluorinated surfaces, a metal atom takes 1 THF", "what_changes": "the surface", "here": "LaF₃(0001)"}, {"series": "On LaF₃(0001), one La atom takes 1 of a neutral base", "what_changes": "the ligand", "here": "THF"}, {"series": "On LaF₃(0001), one La atom takes one THF after another", "what_changes": "their number", "here": 1}], "method": {"slab": "The slab was cut from the crystal, at r²SCAN+rVV10's lattice, as a stoichiometric and nonpolar one whose ending the learned potential PET-MAD chose. Both its sides were relaxed in r²SCAN+rVV10 before its lowest atoms were held. For this record DFT relaxed all but the 24 held atoms of the slab's 108 (La₂₇F₈₁), in a periodic cell of 12.39 by 12.39 Å at 60° (1.33 nm²) that is 30 Å high.", "dft": "Plane-wave PAW DFT in our DFT code, with a cutoff of 570 eV (around which the plane waves fade out), the Γ point alone, Gaussian smearing of 0.02 eV and a dipole correction. Each gas is one molecule in a box, at the same cutoff. Structures were converged on r²SCAN+rVV10's own forces, to 0.03 eV/Å unless a doubt says otherwise, by our optimiser, in which a learned potential only chooses the next point. Each energy is then a single point with a search for lower electronic states, magnetic ones included. The values in HSE06-D3(BJ), rev-vdW-DF2, RPBE and ωB97M-V are such single points on r²SCAN+rVV10's structures, and not those methods' own minima or saddles. RPBE has no dispersion term, so can put a state that dispersion binds, as it does a large adsorbed molecule, far too high.", "search": "Each changed surface was searched with the potential PET-MAD-S 1.6, learned from r²SCAN without spin, with D3(BJ) added, in 144 to 480 relaxations from random starts, short hot dynamics, ligands placed anew and hops of anions. Only forms in which every ligand is whole and bonded to the reacting atom, and no other metal atom has moved by over 1.6 Å, were counted. Those counts include a deeper search, from new starts and with more moves of anions, for the surface without its La atom and 3 F. The vacancy was also searched without the limit on moves, which gained 0.1 eV at most. Molecules' shapes and spins were searched with the learned potential OrbMol-v2. DFT relaxed the lowest one or few of each, and its own lowest is given. A lower form may exist.", "crystal": "The bulk crystal is LaF₃ in the space group P-3c1, relaxed in r²SCAN+rVV10, with a 4×4×3 mesh of k-points."}, "known_errors": ["This sort of step hasn't been checked against measurements on surfaces.", "A search with twice the effort and another seed led DFT to a form of one of the changed surfaces over 0.1 eV lower in 11 of 46 repeated cases (by up to 1.33 eV). Those repeats were made without any deeper search. On halides, slabs with 1.5 to 2.1 times the atoms changed 12 cases' energies by 0.076 eV on average (2.1% of their mean size), and by at most 0.22. VASP, on the same structures and where it found the same total moments, changed 26 cases' energies by 0.035 eV on average (1.3% of their mean size), and by at most 0.18. A finer k-mesh changed 24 cases' energies by 0.007 eV on average (0.2% of their mean size), and by at most 0.08.", "With two or more ligands on the atom, one search alone can miss a far lower form. ", "Molecules and crystals passed our check of the changes between like cases, against measured or tabulated enthalpies, which include the vibrations that these energies lack. r²SCAN+rVV10's mean errors, with their shares of the enthalpies' mean size, were 0.17 eV (5%) for 19 sublimations of halides, 0.10 eV (9%) for 13 gaseous dimers and adducts, 0.31 eV (33%) for 9 gas reactions that each exchange two to four F for Cl (half of it from InF₃ alone) and 0.33 eV (35%) for 4 reactions that form gaseous acetylacetonates. In the first two groups its values mostly lie above the enthalpies. On r²SCAN+rVV10's structures the four shares were 4, 8, 50 and 52% in HSE06-D3(BJ); 11, 10, 39 and 46% in rev-vdW-DF2; 43, 42, 41 and 53% in RPBE; 4, 5, 35 and 24% in ωB97M-V.", "Energies are electronic ones, extrapolated to no smearing, with no zero-point, thermal or entropy terms and no spin–orbit coupling. They hold for this slab and coverage, and the slab's size wasn't varied for this case.", "These are differences between minima. No barrier was calculated, nor any decomposition of the ligands, and each gas is the one written molecule, though some would condense or form larger ones."], "values": [{"quantity": "energy to take up the last ligand", "definition": "[the starting surface] + THF → [the surface with 1 THF on its La atom]", "eV": {"r²SCAN+rVV10": -0.95, "HSE06-D3(BJ)": -0.92, "rev-vdW-DF2": -0.81, "RPBE": -0.07, "ωB97M-V": -0.97}, "agreement": "The 4 methods with dispersion agree on the sign, and span 0.16 eV, or 17% of r²SCAN+rVV10's value. RPBE, without dispersion, has the same sign as r²SCAN+rVV10."}, {"quantity": "energy for the atom to leave with its ligands", "definition": "[the surface with 1 THF on its La atom] → [the surface without its La atom and 3 F] + LaF₃(THF)", "eV": {"r²SCAN+rVV10": 6.23, "HSE06-D3(BJ)": 5.77, "rev-vdW-DF2": 5.16, "RPBE": 2.43, "ωB97M-V": 6.4}, "agreement": "The 4 methods with dispersion agree on the sign, and span 1.24 eV, or 20% of r²SCAN+rVV10's value. RPBE, without dispersion, has the same sign as r²SCAN+rVV10."}, {"quantity": "energy for the atom to leave as its plain halide", "definition": "[the starting surface] → [the surface without its La atom and 3 F] + LaF₃", "eV": {"r²SCAN+rVV10": 6.3, "HSE06-D3(BJ)": 5.88, "rev-vdW-DF2": 5.32, "RPBE": 3.04, "ωB97M-V": 6.5}, "agreement": "The 4 methods with dispersion agree on the sign, and span 1.18 eV, or 19% of r²SCAN+rVV10's value. RPBE, without dispersion, has the same sign as r²SCAN+rVV10."}, {"quantity": "energy of the whole removal from this site", "definition": "[the starting surface] + THF → [the surface without its La atom and 3 F] + LaF₃(THF)", "eV": {"r²SCAN+rVV10": 5.28, "HSE06-D3(BJ)": 4.85, "rev-vdW-DF2": 4.35, "RPBE": 2.36, "ωB97M-V": 5.43}, "agreement": "The 4 methods with dispersion agree on the sign, and span 1.08 eV, or 20% of r²SCAN+rVV10's value. RPBE, without dispersion, has the same sign as r²SCAN+rVV10."}, {"quantity": "energy of the whole removal from the bulk crystal", "definition": "[one La atom's share of the bulk crystal] + THF → LaF₃(THF)", "eV": {"r²SCAN+rVV10": 3.55, "HSE06-D3(BJ)": 3.38, "rev-vdW-DF2": 2.96, "RPBE": 1.69, "ωB97M-V": 3.66}, "agreement": "The 4 methods with dispersion agree on the sign, and span 0.70 eV, or 20% of r²SCAN+rVV10's value. RPBE, without dispersion, has the same sign as r²SCAN+rVV10."}], "states": {"about": "All of these are r²SCAN+rVV10's, unless a key names another method. An atom's number is its place in the cell, and a bonded neighbour is any atom within about 1.3 times the sum of the covalent radii. A slab's gap and edges are those of the whole thin slab at its k-points, surface states and underside included, so they aren't the material's own. Where a molecule has no bound empty level, its LUMO is a state of its box. The dipole is the whole cell's, and is positive where its positive end is on top. Numbers differ from state to state. Positions are those of the reacting atom, its ligands and their bonded neighbours, or of the atoms around a vacancy, with the vacuum along +z.", "each": [{"state": "the starting surface", "formula": "La₂₇F₈₁", "bonded_neighbours_Å": {"La27": "9 F at 2.37 to 2.97"}, "bonds_that_tie_it_to_the_surface_Å": {"La27": [2.37, 2.41, 2.42, 2.43, 2.48, 2.49, 2.51, 2.59, 2.97]}, "bader_charges_e": {"La27": 2.39}, "gap_eV": {"r²SCAN+rVV10": 6.93, "HSE06-D3(BJ)": 9.03}, "band_edges_from_the_vacuum_eV": {"r²SCAN+rVV10": {"highest_filled": -8.97, "lowest_empty": -2.04}, "HSE06-D3(BJ)": {"highest_filled": -10.04, "lowest_empty": -1.01}}, "dipole_e_Å": 0.01, "positions_Å": "La27 4.07 2.27 14.47; F65 6.55 1.16 13.26; F75 4.26 2.13 12.07; F83 3.93 4.47 13.26; F84 1.91 1.52 13.26; F85 4.13 0.00 13.67; F86 2.06 3.58 15.10; F87 6.19 3.58 14.66; F98 5.65 0.96 15.67; F99 2.54 0.83 15.67"}, {"state": "the surface with 1 THF on its La atom", "formula": "La₂₇C₄H₈OF₈₁", "other_starts_relaxed_by_dft_lie_higher_by_eV": [0.03], "bonded_neighbours_Å": {"La27": "9 F at 2.41 to 2.86, O109 2.56"}, "bonds_that_tie_it_to_the_surface_Å": {"La27": [2.41, 2.43, 2.44, 2.49, 2.49, 2.49, 2.55, 2.78, 2.86]}, "ligands'_bonds_to_metal_atoms_Å": ["THF: O109–La27 2.56"], "rise_from_its_starting_place_Å": 0.08, "bader_charges_e": {"La27": 2.39, "O109": -1.11, "sum over the ligands": 0.05}, "gap_eV": {"r²SCAN+rVV10": 5.11, "HSE06-D3(BJ)": 6.76}, "band_edges_from_the_vacuum_eV": {"r²SCAN+rVV10": {"highest_filled": -6.49, "lowest_empty": -1.38}, "HSE06-D3(BJ)": {"highest_filled": -7.35, "lowest_empty": -0.6}}, "dipole_e_Å": 0.49, "positions_Å": "La27 4.11 2.27 14.55; F65 6.48 1.30 13.27; F75 4.18 2.11 12.07; F83 4.10 4.49 13.30; F84 1.82 1.37 13.27; F85 4.12 0.01 13.71; F86 2.04 3.60 14.92; F87 6.20 3.59 14.86; F98 5.74 0.86 15.69; F99 2.50 0.85 15.70; O109 4.15 2.89 17.04; C110 5.35 3.20 17.79; C111 4.91 3.27 19.23; C112 3.50 3.85 19.09; C113 2.98 3.11 17.87; H114 5.73 4.17 17.44; H115 6.07 2.42 17.57; H116 4.87 2.27 19.67; H117 5.57 3.89 19.84; H118 3.55 4.92 18.89; H119 2.87 3.69 19.97; H120 2.56 2.14 18.12; H121 2.25 3.68 17.29"}, {"state": "THF", "formula": "C₄H₈O", "bader_charges_e": {"O1": -1.09}}, {"state": "the surface without its La atom and 3 F", "formula": "La₂₆F₇₈", "other_starts_relaxed_by_dft_lie_higher_by_eV": [0.05, 0.15], "bonded_neighbours_Å": {"F82": "La15 2.37, La26 2.47, La14 2.67", "F73": "La25 2.37, La26 2.58, La24 2.66", "F81": "La5 2.45, La24 2.46, La22 2.61", "F94": "La7 2.43, La19 2.55, La25 2.61", "F84": "La19 2.33, La22 2.37", "F83": "La7 2.31, La14 2.42", "F95": "La14 2.32, La15 2.37", "La15": "8 F at 2.37 to 2.96"}, "gap_eV": {"r²SCAN+rVV10": 6.39, "HSE06-D3(BJ)": 8.53}, "dipole_e_Å": 0.2, "positions_Å": "La15 0.14 2.26 14.46; F73 4.30 2.24 11.92; F81 4.04 4.77 13.41; F82 2.01 1.29 13.35; F83 4.10 -0.75 15.29; F84 -5.83 3.83 15.07; F94 6.53 1.07 13.49; F95 1.17 0.60 15.81"}, {"state": "LaF₃(THF)", "formula": "LaC₄H₈OF₃", "other_starts_relaxed_by_dft_lie_higher_by_eV": [0.0], "bonded_neighbours_Å": {"La1": "F4 2.13, F3 2.14, F2 2.15, O5 2.54"}, "bader_charges_e": {"La1": 2.25, "F2": -0.77, "F3": -0.77, "F4": -0.77, "O5": -1.11}, "homo_lumo_gap_eV": {"r²SCAN+rVV10": 6.49, "HSE06-D3(BJ)": 7.42}, "positions_Å": "La1 8.42 9.20 10.23; F2 9.11 7.71 11.61; F3 9.66 10.93 9.96; F4 6.33 9.39 9.87; O5 9.73 8.04 8.39; C6 10.59 8.83 7.50; C7 11.84 8.00 7.28; C8 11.86 7.08 8.51; C9 10.39 6.78 8.69; H10 10.03 9.03 6.59; H11 10.79 9.78 8.01; H12 12.73 8.62 7.20; H13 11.75 7.41 6.37; H14 12.24 7.61 9.38; H15 12.46 6.18 8.35; H16 10.04 6.03 7.97; H17 10.10 6.49 9.70"}, {"state": "LaF₃", "formula": "LaF₃", "bonded_neighbours_Å": {"La1": "F2 2.10, F3 2.10, F4 2.10"}, "bader_charges_e": {"La1": 2.24, "F4": -0.75}}]}, "run_times": ["r²SCAN+rVV10 relaxation in our DFT code, with the learned potential PET-MAD choosing the steps, 9 runs (104 to 121 atoms): 36 to 256 s each on 16 vCPUs (AMD EPYC, Intel Xeon).", "r²SCAN+rVV10 single point in our DFT code, with a search for lower electronic states, 9 runs (104 to 121 atoms): 54 to 201 s each on 16 vCPUs (AMD EPYC, Intel Xeon).", "search for low forms with the learned potential PET-MAD and D3(BJ), 5 runs (104 to 121 atoms): 1,548 to 3,701 s each on 16 vCPUs (AMD EPYC, Intel Xeon).", "search for low forms with the learned potential PET-MAD and D3(BJ) (108 atoms): 1,878 s on 32 vCPUs (AMD EPYC).", "rev-vdW-DF2 single point in our DFT code, with a search for lower electronic states, 4 runs (104 to 121 atoms): 42 to 105 s each on 16 vCPUs (AMD EPYC).", "RPBE single point in our DFT code, with a search for lower electronic states, 4 runs (104 to 121 atoms): 34 to 171 s each on 16 vCPUs (AMD EPYC, Intel Xeon).", "HSE06-D3(BJ) single point in our DFT code, with a search for lower electronic states, 3 runs (104 to 121 atoms): 15 to 19 s each on one H100.", "ωB97M-V single point in our DFT code, with a search for lower electronic states, 3 runs (104 to 108 atoms): 33 to 36 s each on one H200.", "ωB97M-V single point in our DFT code, with a search for lower electronic states (121 atoms): 45 s on one H100.", "search for a molecule's low forms with the learned potential OrbMol-v2, 3 runs (4 to 17 atoms): 17 to 47 s each on 8 vCPUs (AMD EPYC).", "r²SCAN+rVV10 relaxation of a molecule in our DFT code, with the learned potential OrbMol-v2 choosing the steps, 4 runs (4 to 17 atoms): 16 to 119 s each on 16 vCPUs (AMD EPYC).", "r²SCAN+rVV10 single point of a molecule in our DFT code, with a search for lower electronic states, 2 runs (4 to 13 atoms): 30 to 41 s each on 8 vCPUs (AMD EPYC).", "rev-vdW-DF2 single point of a molecule in our DFT code, with a search for lower electronic states, 2 runs (4 to 13 atoms): 22 to 26 s each on 8 vCPUs (AMD EPYC).", "RPBE single point of a molecule in our DFT code, with a search for lower electronic states, 2 runs (4 to 13 atoms): 13 s each on 8 vCPUs (AMD EPYC).", "HSE06-D3(BJ) single point of a molecule in our DFT code, with a search for lower electronic states, 2 runs (4 to 13 atoms): 27 to 38 s each on 8 vCPUs (AMD EPYC).", "a run of our DFT code that needed more memory (13 atoms): 41 s on 8 vCPUs (AMD EPYC).", "ωB97M-V single point of a molecule in our DFT code, with a search for lower electronic states (13 atoms): 18 s on one H200.", "r²SCAN+rVV10 single point of a molecule in our DFT code, with a search for lower electronic states, 2 runs (17 atoms): 90 to 152 s each on 16 vCPUs (Intel Xeon).", "rev-vdW-DF2 single point of a molecule in our DFT code, with a search for lower electronic states (17 atoms): 80 s on 16 vCPUs (Intel Xeon).", "RPBE single point of a molecule in our DFT code, with a search for lower electronic states (17 atoms): 34 s on 16 vCPUs (AMD EPYC).", "HSE06-D3(BJ) single point of a molecule in our DFT code, with a search for lower electronic states (17 atoms): 12 s on one H100.", "ωB97M-V single point of a molecule in our DFT code, with a search for lower electronic states (17 atoms): 26 s on one H100.", "ωB97M-V single point of a molecule in our DFT code, with a search for lower electronic states (4 atoms): 84 s on 8 vCPUs (AMD EPYC).", "HSE06-D3(BJ) single point in our DFT code, with a search for lower electronic states (104 atoms): 16 s on one H200.", "r²SCAN+rVV10 single point of the bulk crystal in our DFT code, with a search for lower electronic states (24 atoms): 11 s on 16 vCPUs (AMD EPYC).", "rev-vdW-DF2 single point of the bulk crystal in our DFT code, with a search for lower electronic states (24 atoms): 9 s on 16 vCPUs (AMD EPYC).", "RPBE single point of the bulk crystal in our DFT code, with a search for lower electronic states (24 atoms): 9 s on 16 vCPUs (AMD EPYC).", "HSE06-D3(BJ) single point of the bulk crystal in our DFT code, with a search for lower electronic states (24 atoms): 364 s on 16 vCPUs (AMD EPYC).", "ωB97M-V single point of the bulk crystal in our DFT code, with a search for lower electronic states (24 atoms): 36 s on one H200."]}